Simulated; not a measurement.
{"formula": "Sc6SbSe4", "space_group": "Cmcm", "property": "Mössbauer parameters", "of": {"nucleus": "121Sb"}, "method": {"name": "r²SCAN", "program": "dft", "known_error": "In our tests its isomer shifts missed 16 measured ones by 0.5 mm/s on average, and its quadrupole couplings missed 83 measured ones of various elements, three of them Sb's, by 10% in the median."}, "notes": ["The parameters are for atoms at rest. Velocities are for the γ ray of 37.13 keV. The coupling is eQVzz, for the ground level's tabulated quadrupole moment Q of −543 mb (Stone, IAEA, INDC(NDS)-0833, 2021).", "The hyperfine field rests on the calculated magnetic order, leaves out its orbital and dipolar parts, and isn't given as a value. At Sb in Pd₂MnSb it was 15% too large (Phys. Rev. C 13, OSTI 7362589).", "The isomer shift is against InSb, from the density at the nucleus by a straight line that is fitted to the measured shifts of 16 sites. In our tests that line put InSb itself at +0.47 mm/s, and not at zero. How well it ranks similar crystals hasn't been tested.", "Spin–orbit coupling is left out, which can move the gradients at and beside Sb. In our tests it moved some heavy elements' by next to nothing, and Bi's in Bi₂Se₃ by over half.", "The gradients are those of the magnetic state, whose order, uneven filling of the orbitals or slight distortion can give a site a gradient or an asymmetry that the structure's symmetry forbids.", "Where the asymmetry is near 1, the signs and Vzz's axis say little."], "caution": "The crystal's structure or ground state is in some doubt; see the notes after the results.", "values": {"sites": {"Sb": {"isomer_shift_mm_per_s": 1.9, "quadrupole_coupling_mm_per_s": 3.7, "Vzz_1e21_V_per_m2": -8.44, "asymmetry": 0.89, "Vzz_axis": "along a", "contact_hyperfine_field_T": null}}}, "structure": {"cell": {"a": 3.858, "b": 12.604, "c": 19.372}, "sites": [["Sc", "4a", 0, 0, 0], ["Sc", "4c", 0, 0.1597, 0.25], ["Sc", "8f", 0, 0.2628, 0.6022], ["Sc", "8f", 0, 0.4531, 0.1648], ["Sb", "4c", 0, 0.8309, 0.25], ["Se", "8f", 0, 0.0893, 0.1237], ["Se", "8f", 0, 0.3581, 0.0387]], "relaxed_in": "r²SCAN", "starting_structure": "a calculated one from the Alexandria database"}, "ground_state": {"method": "r²SCAN", "program": "dft", "energy_above_hull_meV_per_atom": 43, "magnetic_order": "ferromagnetic", "kind_of_order_is_decided_in_this_method": false}, "notes_on_the_results": {"notes": ["At Sb the calculation gives a contact hyperfine field of −3.1 T, counted as positive along the crystal's net spin moment.", "By Löwdin's projections, Sb's valence shell holds 1.55 s and 4.06 p electrons, of which the p orbital along the axis of Vzz holds 1.36 electrons, and the two across it 1.35 each on average. These counts move charge from anions to cations, so they compare only between sites with like neighbours, and to about 0.03 electron. In our tests an imbalance of under 0.2 electron followed the gradient poorly. In a few test crystals an s electron was worth about −19 mm/s of shift, and a p electron +1.", "The remaining notes are on the crystal's structure and ground state.", "The magnetic order is undecided, since the lowest states are too close to rank with confidence. DFT often gives a metal weak moments that the real one lacks, so this one's may not be real."]}, "run_times": {"this_property": ["r²SCAN single point with electric field gradients, 2 runs (22 atoms, spin-polarised): 1.9 min (216 k-points) and 2.5 min (480 k-points) on 16 vCPUs (AMD EPYC).", "r²SCAN single point (22 atoms, 216 k-points, spin-polarised): 2.0 min on 16 vCPUs (AMD EPYC).", "Together these used 1.7 vCPU-hours."]}}